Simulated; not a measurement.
{"step": "Ir(EtCp)(cod)* + O* → Ir(cyclo[C(CHCH3)CHCHCHCH])(cod)* + OH*", "covered_by": "O*, 14 in the cell, or 7.7 a nm²", "abbreviations": {"EtCp": "ethylcyclopentadienyl, C7H9", "cod": "1,5-cyclooctadiene, C8H12"}, "face": "Ir(211)", "about": "Part of a network of reactions for the thermal atomic layer deposition of Ir on itself. The slab was cut from the crystal at rev-vdW-DF2's lattice (a = 3.859 Å), and is 8.5 Å thick, with its lowest 50% of atoms held. It has (111) terraces three atoms wide, between (100) steps. In rev-vdW-DF2's tests of this slab with Cl, CO and an adatom, a finer k-mesh than the energies' moved an energy of adsorption by up to 0.008 eV (0.4%), a wider cell (where the site was the same) by 0.009 eV (0.5%), and more held layers by 0.02 eV (1.2%), where the percentages are of those energies' mean size.", "method": "Plane-wave PAW DFT in our DFT code. rev-vdW-DF2 made the structures and vibrations, from starts that learned potentials proposed, and r²SCAN+rVV10, optB88-vdW and RPBE are single points on those structures. optB88-vdW is close kin to rev-vdW-DF2, so their agreement shows little. RPBE has no dispersion, so it binds large fragments too weakly, to the slab and to each other. A star marks what is adsorbed. Energies are electronic, with no zero-point energy unless they say so. PET-MAD ran with D3 dispersion. The slab is Ir120, with its lowest 60 atoms held, in a cell of 1.82 nm² by 30 Å, with a dipole correction. Its k-mesh is 2×2 shifted for structures and 2×2 shifted for energies, which are extrapolated from a Gaussian smearing of 0.2 eV. Each energy had a search for lower electronic states. rev-vdW-DF2's also tested for a magnet, and the other methods have spin only where it found one. In a bond or a structure the slab's atoms are marked (s) and the layer's (l), and z is from the slab's highest atom under the layer alone. Atoms count as bonded within 1.22 times the sum of their covalent radii plus 0.1 Å, and hollows of different stacking aren't told apart. Wavenumbers are with the slab held still, so by the reduced mass the stretch of a bond to one of its atoms is too low, by up to about half where that atom is much the lighter. The layer is held still too, so the stretch of a heavy atom's bond to one of its light atoms can be several times too low. The layer's copies are spectators, and whatever the equation names is added to them. Every structure has that same count, which stay whole on the slab but are arranged anew, and its energy is taken against the layer alone, as its own search arranged it, which needn't be the lowest way. What is added can squeeze the spectators into the rest of a small cell, which can cost more than on a wide face at this coverage. Only a metal atom that is added, bare or in a complex, may bond to spectators, and not if one of its ligands is their like. Any other bond to one counts as another species, and so as another step. Whether such a layer would form, or last at a process's temperature, isn't tested here. Each reactant and product is at its lowest found, in a cell of its own with the whole layer. But Ir(EtCp)(cod)* was sought by landing the free molecule, so a lower form may lie behind a barrier. A path may pass through such a form, and the values still count from the given one.", "the_layer_alone_in_rev-vdW-DF2": {"copies_by_their_bonds": {"O to 2 Ir": 10, "O to 3 Ir": 4}}, "search": "The learned potential PET-MAD began 18 scans and 40 guesses with the bonds half made, tried tops in 64 further arrangements of the spectators, and refined the lowest. A further search put DFT's top on the clean face among the spectators. DFT tried only the lowest few paths, and a lower one may exist. Moves between sites, of the spectators too, are taken to be faster than the step.", "known_errors": ["Against 15 barriers of small molecules on Ru, Rh, Ir and NiAl, derived from measurements (three are those of functionals that match molecular beams, one of them RPBE), the mean absolute error was 0.41 eV (46% of the mean size) in rev-vdW-DF2, 0.50 (55%) in r²SCAN+rVV10, 0.35 (39%) in optB88-vdW and 0.16 (18%) in RPBE. On average rev-vdW-DF2 put the 7 from the gas 0.56 eV (77%) too low, the 5 splittings on the surface 0.29 eV (31%) too low and the 3 recombinations 0.28 eV (22%) too high. In rev-vdW-DF2, 29 differences between them of over 0.2 eV (0.87 on average) were 58% off, and 86% had the right sign. So rev-vdW-DF2 missed our pass mark (0.2 eV and 25%, with differences under 50% off and 85% right in sign). RPBE met it. Trends between faces are barely tested. No measured case had a halogen, a precursor or a large ligand, or was on Mo or a silicide.", "In all 26 whole reactions that were checked against tabulated enthalpies (of metal halides, carbonyls and RuO₄), all four methods put the way from the gaseous precursor to the film too far uphill, by a mean 1.6 to 1.9 eV a molecule (47% to 57% of the mean size). Their spread doesn't show this error, and how it's shared among the steps is unknown.", "That check is of clean faces. Among spectators only two values were checked, water's binding among O on Ru and CO's barrier to burning among O on Rh (with 0.44 of a layer, against the measured 0.5), and the mean absolute error was 0.18 eV (20% of the mean size) in rev-vdW-DF2, 0.33 (37%) in r²SCAN+rVV10, 0.18 (21%) in optB88-vdW and 0.27 (30%) in RPBE. These are too few for a pass.", "A lower arrangement may exist. A fragment that is no step's reactant has seldom had such a start.", "Of 161 random states and tops on covered faces, a search twice as long from another seed found one lower by over 0.1 eV for 29 (18%), by 1.12 eV at most, and only a higher one for 25. It found one for 1 of the 2 that had none.", "In 14 random cases with no spin in the narrower cells, VASP's r²SCAN+rVV10 gave the saddles' heights over their two ends within 0.008 eV of this program's on average (1.0% of their mean size), and 0.04 eV at worst."], "outcome": "The top is a saddle that was converged on DFT's forces, with a negative curvature along its mode. DFT relaxations from its two sides gave the structures before and after it. Those could stop at 0.05 eV/Å, so either may be a shelf and no true minimum.", "top_above_the_reactants_eV": {"covered": {"rev-vdW-DF2": 0.8, "r²SCAN+rVV10": 0.87, "optB88-vdW": 0.82, "RPBE": 0.52, "range": "0.35 eV, 47% of their mean size (0.07 eV without RPBE)"}}, "rates": {"about": "By transition-state theory, at kT/h over the highest in free energy of the top and the two sides, with no tunnelling, diffusion or count of equivalent paths. Where two fragments meet, a constant is per site, and is to be multiplied by both coverages. The adsorbate's atoms vibrate harmonically on a rigid slab, with imaginary modes and those under 50 cm⁻¹ raised to that, which understates the entropy of what is loosely bound. They leave out the layer's own vibrations and the entropy of its arrangements. The products apart have no energy here, so no rise to them is counted.", "°C": [200, 300, 400], "forward": {"rev-vdW-DF2_zero_point_change_to_the_top_eV": -0.13, "rev-vdW-DF2_prefactor_over_the_top_at_300_°C_per_s": "1.5e+13", "log10_rate_constant_per_s": {"rev-vdW-DF2": [6.0, 7.3, 8.2], "r²SCAN+rVV10": [5.3, 6.7, 7.7], "optB88-vdW": [5.8, 7.1, 8.1], "RPBE": [9.0, 9.8, 10.3], "range": [3.7, 3.1, 2.6], "range_without_RPBE": [0.7, 0.6, 0.5]}}}, "in_rev-vdW-DF2": {"apart": {"Ir(EtCp)(cod)*": "C to 1 Ir", "O*": "O to 3 Ir"}, "along_the_path": {"before": {"eV_against_the_top_on_the_structures_mesh": -0.77, "parting_C6–H7_Å": 1.1, "forming_H7–O38_Å": 2.26, "bonded": "C to 1 Ir; O to 2 Ir"}, "top": {"eV_against_the_top_on_the_structures_mesh": 0.0, "parting_C6–H7_Å": 1.32, "forming_H7–O38_Å": 1.3, "bonded": "O to 2 Ir"}, "after": {"eV_against_the_top_on_the_structures_mesh": -0.83, "parting_C6–H7_Å": 3.87, "forming_H7–O38_Å": 0.98, "bonded": "O to 2 Ir"}}, "at_the_top": {"bonds_to_the_slab_Å": {"O38–Ir(s)": [1.98, 2.02]}, "own_bonds_Å": {"C2–C6": 1.51, "C6–H7": 1.32, "Ir1–C9": 2.29, "C6–C9": 1.43, "Ir1–C10": 2.23, "C9–C10": 1.46, "Ir1–C12": 2.28, "C10–C12": 1.43, "Ir1–C14": 2.26, "C12–C14": 1.43, "Ir1–C16": 2.21, "C9–C16": 1.46, "C14–C16": 1.43, "Ir1–C18": 2.18, "Ir1–C20": 2.15, "C18–C20": 1.42, "C20–C22": 1.51, "C22–C25": 1.54, "Ir1–C28": 2.14, "C25–C28": 1.52, "Ir1–C30": 2.16, "C28–C30": 1.43, "C30–C32": 1.51, "C18–C35": 1.52, "C32–C35": 1.54}, "bader_charge_e": 0.29, "bader_charges_e": {"Ir1": 0.55, "C2": 0.04, "C6": -0.08, "C9": -0.05, "C10": -0.12, "C12": -0.08, "C14": -0.06, "C16": -0.09, "C18": -0.09, "C20": -0.1, "C22": 0.06, "C25": 0.05, "C28": -0.1, "C30": -0.07, "C32": 0.06, "C35": 0.05, "O38": -0.78}, "work_function_eV": {"the_layer_alone": 6.82, "with_it": 4.74}, "wavenumbers_cm-1": "1207i 16 31 35 39 43 51 64 104 128 141 159 160 172 205 221 243 256 303 309 315 371 379 385 433 443 462 474 480 504 542 566 617 646 658 675 687 769 793 804 819 825 826 842 854 858 875 879 883 888 907 960 964 984 985 990 1003 1013 1036 1041 1043 1058 1060 1073 1143 1158 1170 1181 1200 1200 1213 1220 1237 1246 1282 1286 1293 1314 1319 1337 1347 1357 1362 1365 1393 1410 1425 1430 1438 1439 1443 1447 1467 1490 2901 2912 2931 2954 2961 2967 2969 2989 2997 2998 3004 3007 3009 3030 3031 3060 3116 3139 3151 3156", "to_the_nearest_spectators_Å": ["H19–O(l) 2.17", "H11–O(l) 2.69", "H13–O(l) 2.75"]}}, "notes": ["Ir(EtCp)(cod)* is bound differently on the clean face (Ir to 5 Ir; C to 1 Ir (×5)), so the two faces' values are of unlike states.", "Some of the clean face's values are from a cell of another width.", "The two faces' tops are bound in unlike ways, so their difference includes a change of path."], "notes_on_the_results": {"doubts": ["Ir(EtCp)(cod)* on the clean face has a ring that lies on the slab, and holds its Ir by only one carbon, so it's well on the way to splitting."]}, "run_times": ["a search for a fragment's layers with the learned potential PET-MAD (158 atoms): 4,424 s on 16 vCPUs (AMD EPYC).", "anneals by molecular dynamics, and relaxations with a learned potential, and not DFT (134 atoms): 85 s on one shared H100.", "relaxations with a learned potential, and not DFT (134 atoms): 1 s on one shared H100.", "rev-vdW-DF2 relaxation of a slab in our DFT code, 4 runs (134 atoms): 183 to 268 s each on 16 vCPUs (AMD EPYC, Intel Xeon).", "rev-vdW-DF2 single point on a slab in our DFT code, with a search for lower electronic states, 4 runs (134 to 172 atoms): 190 to 1,810 s each on 16 vCPUs (AMD EPYC, Intel Xeon).", "a search for a fragment's poses with the learned potential PET-MAD (157 atoms): 911 s on 16 vCPUs (AMD EPYC).", "a search for a step's saddles with the learned potential PET-MAD, 3 runs (158 to 172 atoms): 601 to 4,567 s each on 16 vCPUs (AMD EPYC, Intel Xeon).", "a search for a fragment's poses among spectators with the learned potential PET-MAD (171 atoms): 854 s on 16 vCPUs (AMD EPYC).", "rev-vdW-DF2 search for a saddle and its ends in our DFT code, with the learned potential PET-MAD choosing the steps (172 atoms): 5,812 s on 16 vCPUs (AMD EPYC).", "r²SCAN+rVV10 single point on a slab in our DFT code, with a search for lower electronic states, 2 runs (134 to 172 atoms): 349 to 558 s each on 16 vCPUs (AMD EPYC, Intel Xeon).", "optB88-vdW single point on a slab in our DFT code, with a search for lower electronic states, 2 runs (134 to 172 atoms): 118 to 206 s each on 16 vCPUs (AMD EPYC).", "RPBE single point on a slab in our DFT code, with a search for lower electronic states, 2 runs (134 to 172 atoms): 120 to 222 s each on 16 vCPUs (Intel Xeon).", "rev-vdW-DF2 force constants of an adsorbate by finite differences in our DFT code, 7 runs (172 atoms): 1,598 to 6,839 s each on 16 vCPUs (AMD EPYC, Intel Xeon)."]}